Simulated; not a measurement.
{"formula": "SrCu2SiS4", "space_group": "I-42m", "property": "lattice thermal conductivity", "of": {"temperature_K": 600}, "method": {"name": "the phonons' Boltzmann equation with three-phonon, four-phonon and isotope scattering, and wave-like tunnelling between branches, on forces from r²SCAN", "program": "The DFT code, phono3py 4.13 and FourPhonon 1.3, with our own scripts for the force constants", "known_error": "In our tests near 300 K, some in PBEsol, crystals that were too anharmonic for this method or had imaginary modes came out at 0.3 to 4 times the measured value."}, "notes": ["The crystal is taken as perfectly ordered, and any mixing of its elements on one kind of site, as in a solid solution, would usually lower the conductivity, and greatly if their masses differ widely.", "Wavevectors q are in the reciprocal axes of the conventional cell.", "The remaining notes are on the crystal's structure and ground state.", "r²SCAN puts Cu's and Ag's filled d levels too high, so such a compound's gap is typically 0.6 to 1.1 eV too narrow, and can close."], "caution": "Some of these results are doubtful; see the notes after them.", "values": {"conductivity_W_per_m_K": null}, "structure": {"cell": {"a": 6.21, "c": 8.189}, "sites": [["Sr", "2a", 0, 0, 0], ["Cu", "4d", 0, 0.5, 0.25], ["Si", "2b", 0, 0, 0.5], ["S", "8i", 0.1953, 0.1953, 0.3467]], "relaxed_in": "r²SCAN", "starting_structure": "a calculated one from the Alexandria database"}, "ground_state": {"method": "r²SCAN", "program": "dft", "energy_above_hull_meV_per_atom": 31, "magnetic_order": "none"}, "notes_on_the_results": {"notes": ["The conductivity isn't settled, since at 600 K the calculated widths of its phonons are on average 20.5% of their frequencies, counting none as over 100%, and we trust this perturbation theory only up to 8%. The fitted force constants give no imaginary phonon.", "The solution itself came to 0.64 W/(m K), as a mean over directions. That and the figures below may be far off, and count as no values. In our tests, crystals that were too anharmonic mostly came out at 0.4 to 0.9 times their measured conductivities, but CuI at 4 times. The force constants were fitted to the forces in 140 randomly displaced supercells, with Born charges found by perturbation theory with r²SCAN.", "By direction, the solution came to 0.72 W/(m K) in the plane of a and b, and 0.49 along c.", "The heat capacity is 2.03 MJ/(m³ K). In displacements as large as classical thermal motion's, the cubic forces are 26% of the harmonic ones. The strongest bonds set that figure, which says little of a loosely held atom. Over all the modes, most of which carry little heat, the phonons' widths are on average 20.5% of their frequencies. Four-phonon collisions make 27% of the scattering of those that carry the heat.", "Half of the heat is carried by phonons below 40 cm⁻¹, and nine tenths below 113, in a spectrum that reaches 552 and whose widest gap runs from 411 to 517. Half is carried by free paths of over 5.1 nm, in modes that hold 0.53% of the heat capacity. Half is carried by phonons that are faster than 2.4 km/s, and half by those that live longer than 2.1 ps. These medians follow whichever modes still carry the heat, so more scattering can raise them.", "By frequency, in steps of 20 cm⁻¹ from zero, the shares of the heat are 13, 36, 29, 6, 4, 2, 1, 1, 1 and 2%, with 4% above 200. By branch, counted from the lowest at each wavevector, the first 6 carry 29, 33, 19, 3, 1 and 1%, and the other 18 together 14%.", "These are the 8 modes with the largest shares of the heat on this mesh of 1,134 wavevectors, each with its number of equivalent wavevectors, its frequency, speed and lifetime, and their joint share: branch 3 at q = (1/9, 0, 0), ×4, 32 cm⁻¹, 5.1 km/s, 3.6 ps, 5.2%; branch 3 at q = (1/9, 0, 1/7), ×8, 41 cm⁻¹, 4.7 km/s, 2.2 ps, 4.5%; branch 2 at q = (1/9, 1/9, 0), ×4, 25 cm⁻¹, 2.8 km/s, 12 ps, 4.5%; branch 2 at q = (1/9, 0, 0), ×4, 17 cm⁻¹, 2.7 km/s, 8.4 ps, 3.4%; branch 1 at q = (1/9, 0, 0), ×4, 15 cm⁻¹, 2.7 km/s, 7.9 ps, 3.1%; branch 2 at q = (2/9, 1/9, 0), ×8, 37 cm⁻¹, 2.6 km/s, 6.1 ps, 3.0%; branch 3 at q = (0, 0, 1/7), ×2, 22 cm⁻¹, 3.8 km/s, 7.8 ps, 2.9%; branch 1 at q = (0, 0, 1/7), ×2, 15 cm⁻¹, 2.6 km/s, 14 ps, 2.5%. The modes nearest Γ also stand for the longer waves that the mesh misses, so their shares, and those of the lowest frequencies, depend on the mesh. The four-phonon rates are sampled at random, so the lifetime and share of a mode that is scattered mostly that way can be far off.", "It would be 20% higher without four-phonon scattering, the same with one isotope of each element, and the same by relaxation times. Tunnelling between modes gives 51% of it, or 0.33 W/(m K), which is left out of the shares of the heat above. Our own correction for the longest sound waves, which phono3py's mesh samples poorly, gives 7% of the conductivity. In grains of 100 nm, whose walls scatter every phonon, it is 0.61 W/(m K), or 95% as much. That includes 0.33 W/(m K) of tunnelling, which was calculated again with the walls' scattering added to the modes' widths. Of the heat in those grains, tunnelling aside, half is carried below 42 cm⁻¹ and nine tenths below 139, and the lowest three branches carry 79%. With tunnelling, the conductivity within such a grain is 0.69 W/(m K) along a, 0.69 along b and 0.45 along c. Tunnelling isn't calculated again for the mean values without four-phonon scattering and with one isotope of each element, but is held at 0.33 W/(m K).", "By the fitted force constants, the lowest optical mode at Γ is 58 cm⁻¹, moving the atoms mostly along c, with 100% of its kinetic energy on Cu; and the lowest mode of the waves that double the cell, at q = (1/2, 0, 1/2), is 57 cm⁻¹, with 57% of its kinetic energy on Cu and 30% on S. A mode can be low because its atoms are heavy, so these shares needn't show which atom is held most loosely.", "At 600 K its phonons are strongly damped. Heat then also shifts their frequencies, which is left out, and can change the value by a third or more.", "A separate calculation of its harmonic spectrum, by frozen waves, found no imaginary mode at its own wavevectors."]}, "run_times": {"this_property": ["Drawing of randomly displaced supercells: 2 s on 4 vCPUs (Intel Xeon).", "r²SCAN single point, 50 runs: from 5 s (40 atoms, 9 k-points) to 15 s (40 atoms, 12 k-points) on 16 vCPUs (AMD EPYC), summing to 8.3 min.", "r²SCAN single point, 94 runs: from 10 s (24 atoms, 12 k-points) to 30 s (40 atoms, 2×2×2 k-mesh) on 4 vCPUs (AMD EPYC), summing to 30 min.", "r²SCAN DFPT permittivity and Born charges with their ground state (8 atoms, 5×5×5 k-mesh, further k-points of its own for the field's response): 16 s on 16 vCPUs (AMD EPYC).", "phono3py and FourPhonon, phonon Boltzmann transport with three-phonon scattering and randomly sampled four-phonon processes, after a fit of force constants to given forces (8 atoms, 1,134 three-phonon q-points): 2.3 min on 16 vCPUs (AMD EPYC).", "Together these used 4.9 vCPU-hours."]}}